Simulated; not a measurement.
{"formula": "NdIr4B4", "space_group": "P4_2/n", "property": "relaxed structure and formation energy", "method": {"name": "r²SCAN", "program": "our DFT code", "known_error": "On compounds of trivalent lanthanides with 4f in the core in our tests, it missed measured volumes by 1.5% and five formation enthalpies by 0.1 eV per atom on average. Its competing phases and elements may have used one too. Put on one zero, their energies agreed within 0.13 meV per atom in nine of ten, but about one magnetic run in fifty ended in another state."}, "notes": ["A learned potential took the relaxation's first steps, and DFT finished it. No distortion of lower symmetry was looked for, except any that an order of spins or orbitals brings, so the crystal may be unstable against one.", "The values with spin–orbit coupling rest on a further run, with no atom moved. All the others leave it out. In our tests on six compounds, our DFT code and VASP differed by 0.01 eV per atom on average in the coupling's effect on the formation energy. The coupling's change in the states at the Fermi level is from a coarse mesh of k-points, which in our tests left it up to 0.06 per eV per atom off.", "The hull is built from a list of measured and predicted phases of these elements, in the same method. Most of those were relaxed by a learned potential and then loosely by DFT, which in a few left the potential's cell as it was.", "The states at the Fermi level are averaged over about 0.1 eV.", "The formation energy is relative to double hcp Nd, fcc Ir and α-rhombohedral B.", "Nd is calculated as trivalent, with its 4f electrons held in the core, so their moment and levels are left out. Its PAW file is pslibrary's, regenerated with an added f projector that was set by agreement with VASP.", "Holding 4f in the core leaves false steps in formation energy from one lanthanide to the next. The energy above the hull mostly cancels these steps. A frozen 4f shell overstates the lanthanides' contraction. In our r²SCAN tests against measured cells, insulators' volumes were typically 2% too large with Pr or Nd and 1 to 2% too small with Dy to Tm, against 0.5% too large with Y, La or Lu.", "Its values with spin–orbit coupling are our DFT code's without it, plus the changes that VASP finds in r²SCAN, since our DFT code can't add it with our PAW files that hold 4f electrons in the core."], "values": {"formation_energy_eV_per_atom": -0.631, "energy_above_hull_meV_per_atom": 0, "band_gap_eV": 0.0, "states_at_fermi_level_per_eV_per_atom": 0.26, "unenhanced_sommerfeld_coefficient_mJ_per_K2_per_mol_of_atoms": 0.6, "density_g_per_cm3": 13.63, "volume_Å3_per_atom": 12.94, "magnetic_order_without_4f_moments": "none", "formation_energy_with_spin_orbit_eV_per_atom": -0.612, "band_gap_with_spin_orbit_eV": 0.0, "states_at_fermi_level_with_spin_orbit_per_eV_per_atom": 0.27, "dimensions_of_bonding": 3, "is_polar": false, "nearest_neighbours_Å": {"B–B": 1.86, "Ir–B": 2.09, "Nd–B": 2.91}, "neighbours": {"Nd": "12 B (4 at 2.91, 4 at 3.15 and 4 at 3.44 Å) and 8 Ir (4 at 3.15 and 4 at 3.27 Å)", "Ir": "4 B at 2.09 to 2.16 Å, 6 Ir (1 at 2.80, 4 at 2.89 and 1 at 2.97 Å) and 2 Nd at 3.15 and 3.27 Å", "B": "1 B at 1.86 Å, 4 Ir at 2.09 to 2.16 Å and 3 Nd (1 at 2.91, 1 at 3.15 and 1 at 3.44 Å)"}, "shortest_distances_of_other_pairs_Å": {"Nd–Nd": 3.96}, "lowest_mixture_of_other_formulas": [{"formula": "Nd2Ir9B6", "space_group": "P6/mmm", "share_of_atoms": 0.708, "formation_energy_eV_per_atom": -0.647, "structure_is_from": "Alexandria"}, {"formula": "Nd2IrB10", "space_group": "Pbam", "share_of_atoms": 0.181, "formation_energy_eV_per_atom": -0.633, "structure_is_from": "Alexandria"}, {"formula": "IrB", "space_group": "Cmcm", "share_of_atoms": 0.111, "formation_energy_eV_per_atom": -0.26, "structure_is_by_analogy": true}], "energy_above_that_mixture_meV_per_atom": -29}, "measured": ["Measured at an unlisted temperature: a = 7.616 Å and c = 3.974 Å (Monatshefte für Chemie 110, 235, 1979; COD 1511752). The relaxed volume is 1.1% larger. In the measured cell, the relaxed fractional coordinates put every atom within 0.07 Å of its measured place.", "Measured: volume 12.81 Å³/atom (diffraction)."], "structure": {"origin_choice": 2, "cell": {"a": 7.668, "c": 3.962}, "sites": [["Nd", "2a", 0.25, 0.25, 0.25], ["Ir", "8g", 0.0903, 0.6409, 0.1417], ["B", "8g", 0.0288, 0.9079, 0.1429]], "relaxed_in": "r²SCAN", "before_relaxation": {"source": "a measured one from the Crystallography Open Database", "space_group": "P4_2/n", "origin_choice": 2, "cell": {"a": 7.616, "c": 3.974}, "sites": [["Nd", "2a", 0.25, 0.25, 0.25], ["Ir", "8g", 0.098, 0.638, 0.144], ["B", "8g", 0.033, 0.91, 0.137]]}}, "notes_on_the_results": {"notes": ["Learned potentials relaxed some other structures of this formula and put them higher, and DFT didn't calculate them. The nearest is in space group P4_2/nmc, and is estimated to lie about 115 meV per atom higher.", "The relaxed crystal is itself among the listed phases, one from the Materials Project, and the Materials Project or the COD lists a sample in its space group.", "No lower state came from starting with parallel spins.", "Its electrons could fill whole bands, but these overlap the next by at least 1.30 eV."]}, "run_times": {"relaxation_and_ground_state": ["Our DFT code, r²SCAN single point, 2 runs (18 atoms): 15 s (160 k-points, light settings) and 17 s (54 k-points, spin-polarised) on 4 vCPUs (AMD EPYC).", "Our DFT code, r²SCAN single point, 3 runs (18 atoms): from 10 s (160 k-points, spin-polarised, light settings) to 14 s (400 k-points) on 16 vCPUs (AMD EPYC), summing to 37 s.", "Our DFT code, r²SCAN relaxation (18 atoms, 160 k-points, 6 steps): 12 s on 16 vCPUs (AMD EPYC).", "Our DFT code, r²SCAN single point with band energies (18 atoms, 180 k-points, bands at 152 k-points): 30 s on 16 vCPUs (Intel Xeon)."]}}